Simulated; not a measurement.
{"material": "amorphous Ge₁₂Si₈Te₈₀", "nominal_atomic_percent": {"Ge": 12.0, "Si": 8.0, "Te": 80.0}, "how_its_cells_were_made": "A learned potential (a NEP) cooled 6 melts of about 100 atoms (starting temperature 1200 K) at 0.7 K/ps, under 0.3 GPa, and another, PET-MAD, annealed them. VASP, in r²SCAN+rVV10 without spin, then relaxed each glass's atoms and volume at 0 K. The melts were cooled under a load, which was chosen to bring six trial glasses near their measured densities. So fast a quench leaves more disorder than a real glass has, and the composition may really crystallise or unmix.", "cell": "Number 6 of 6. One cell's values scatter about the glass's.", "atoms_in_the_cell": {"Ge": 12, "Si": 8, "Te": 80}, "structure": {"method": "A learned potential's quench, last relaxed in r²SCAN+rVV10 by our DFT code.", "cubic_cell_side_angstrom": 15.182, "positions_angstrom": {"Ge": [[10.52, 13.41, 9.72], [14.22, 14.13, 3.19], [10.46, 9.53, 5.15], [8.64, 14.07, 4.85], [13.45, 4.56, 7.59], [2.47, 13.42, 1.69], [5.03, 11.17, 11.68], [12.53, 4.18, 11.57], [10.52, 3.0, 14.48], [14.4, 8.59, 14.55], [0.92, 1.7, 2.52], [11.08, 11.81, 1.81]], "Si": [[11.7, 8.29, 1.61], [5.25, 5.21, 6.61], [5.85, 14.87, 12.05], [2.44, 6.89, 6.28], [5.96, 4.04, 8.53], [9.18, 0.23, 1.42], [4.9, 1.74, 11.38], [4.49, 13.01, 5.04]], "Te": [[1.12, 2.62, 7.19], [7.15, 5.17, 4.91], [0.09, 0.91, 9.18], [4.66, 7.57, 7.36], [7.98, 8.92, 2.13], [11.19, 3.94, 1.58], [8.39, 15.15, 12.13], [0.94, 5.27, 12.37], [4.49, 8.81, 0.86], [10.18, 7.25, 3.42], [15.09, 10.43, 1.18], [8.97, 11.28, 3.53], [6.82, 2.38, 5.59], [8.96, 0.32, 9.35], [11.82, 1.01, 13.47], [10.49, 12.36, 7.32], [10.95, 7.59, 9.99], [11.75, 13.64, 3.94], [0.95, 11.79, 10.81], [8.28, 8.94, 12.5], [11.92, 3.07, 9.3], [12.86, 6.28, 4.43], [10.29, 9.56, 15.17], [3.55, 1.43, 2.89], [13.03, 6.57, 0.38], [14.63, 1.14, 4.58], [1.74, 13.5, 7.87], [11.78, 6.91, 7.3], [8.49, 4.15, 8.59], [3.31, 11.46, 6.74], [1.58, 8.24, 4.33], [8.35, 6.48, 10.17], [2.96, 1.5, 14.59], [12.28, 11.91, 13.16], [14.91, 0.01, 0.85], [5.33, 6.79, 14.36], [8.21, 8.68, 6.54], [3.12, 4.61, 5.3], [3.05, 4.09, 0.53], [9.03, 11.87, 11.34], [7.09, 3.61, 1.94], [0.82, 13.32, 13.21], [13.0, 0.02, 7.93], [11.22, 1.27, 2.6], [3.61, 6.86, 2.7], [6.61, 13.22, 6.37], [7.17, 14.96, 2.81], [9.71, 13.45, 15.17], [1.91, 4.43, 9.13], [0.27, 9.74, 6.77], [3.23, 0.03, 5.31], [12.95, 9.44, 7.98], [8.34, 10.95, 8.72], [2.75, 9.86, 11.37], [6.22, 3.66, 12.34], [5.15, 5.45, 10.52], [5.18, 14.11, 14.37], [7.65, 5.92, 0.49], [5.16, 1.66, 8.85], [6.33, 8.3, 4.43], [2.18, 11.51, 14.76], [4.95, 13.34, 10.26], [13.86, 6.39, 11.13], [8.06, 1.93, 14.97], [0.55, 4.14, 1.71], [14.32, 12.78, 6.96], [11.7, 4.0, 5.56], [13.1, 9.64, 3.22], [4.58, 11.97, 2.76], [6.43, 9.27, 10.46], [2.45, 1.85, 11.86], [6.33, 11.59, 13.95], [0.8, 6.86, 8.18], [12.86, 13.58, 10.98], [13.98, 2.79, 13.25], [1.47, 7.34, 14.15], [9.26, 1.27, 6.21], [13.38, 9.53, 12.27], [0.87, 12.34, 3.62], [10.24, 4.83, 12.69]]}}, "density": {"method": "The volume that VASP's r²SCAN+rVV10 gave after the learned potential's quench.", "known_error": "It was about 4% under the measured density in 32 chalcogenide glasses and films.", "g_per_cm3": 5.36}, "thermal_conductivity": {"method": "Calculated by the harmonic theory of Allen and Feldman, in r²SCAN+rVV10 without spin, by our plane-wave PAW DFT code. That relaxed the cell's atoms again at its volume, to 0.003 eV/Å, and found its force constants by perturbation theory, at 300 eV and Γ. They were interpolated to 4×4×4 wavevectors. The long-ranged forces of the Born charges are left out in this cell, where the filled and empty levels at that k-point, which may be a defect's, lie within 0.5 eV, and the levels there are smeared by 0.05 eV. A mode's diffusivity sums its couplings to the others by the heat flux, and we gave that sum's delta function a Gaussian's standard deviation of 0.27 meV, which is four spacings of the lower half of the modes. The modes have Bose–Einstein statistics, and the structure is frozen at every temperature. Anharmonicity, the long free paths of sound waves, any electrons' heat and a film's interfaces are left out.", "known_error": "It usually reads low, and it failed its check on changes. For about 35 chalcogenide glasses and films at room temperature, it gave a median of about 0.75 of the measured value, and 0.6 to 1.15 for eight in ten. Most bulk selenides read about 0.7, as did Ge₂Sb₂Te₅, the best-measured film, while one laboratory's films and two Te-rich glasses mostly read high. It followed the changes among bulk Ge–Ga–Se glasses, but among like tellurides it did worse than assuming none. Other temperatures are unchecked, and many such glasses soften or crystallise below 600 K.", "at_300_k_w_per_m_k": 0.126, "along_x_y_and_z_at_300_k_w_per_m_k": [0.124, 0.126, 0.127], "by_temperature_w_per_m_k": {"100 K": 0.12, "150 K": 0.123, "200 K": 0.125, "250 K": 0.126, "300 K": 0.126, "400 K": 0.126, "500 K": 0.126, "600 K": 0.127}}, "run_times": ["r²SCAN+rVV10 relaxation, perturbation theory and Allen–Feldman sums in our DFT code (100 atoms): 3,058 s on 16 vCPUs (AMD EPYC)."]}